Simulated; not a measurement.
{"formula": "LiNpVO6", "space_group": "P-1", "property": "refractive index and optical absorption", "method": {"name": "r²SCAN by independent particles, moved to HSE06's gap, without excitons, local fields, phonons or spin–orbit coupling", "program": "dft", "known_error": "We have no test on magnets, and in our tests on 54 other crystals with direct gaps over 1.2 eV, it missed the refractive index measured below the gap by 3% on average."}, "notes": ["Spin–orbit coupling, which is left out, splits a partly filled f shell, and may change the gap and this spectrum markedly.", "The onsets share the error of HSE06's gap. We have no test on such magnets, and in our tests on four magnetic dioxides of actinides HSE06 missed the measured gap by 0.3 eV on average.", "The remaining notes are on the crystal's structure and ground state.", "A partly filled 5f shell has several states in r²SCAN, and a calculation can end in one that is up to 0.1 eV per atom above the lowest, with another gap and another ranking of the magnetic orders.", "The ground state's moments on neptunium are the spins alone, without the orbital moments that spin–orbit coupling brings. The real moments on neptunium, and their order, may be quite different, or they may vanish.", "r²SCAN puts the filled 5f levels of neptunium too high and the empty ones too low, so the real gap may be much wider than r²SCAN's, as it was by 1.5 to 2 eV in our tests of three dioxides.", "With spin–orbit coupling a gap in r²SCAN is usually too narrow, so it needn't be nearer the real one than the gap without.", "r²SCAN can choose the wrong magnetic order, or give one to a crystal that really has none."], "caution": "Some of these results are doubtful; see the notes after them.", "structure": {"cell": {"a": 5.072, "b": 5.356, "c": 9.974, "alpha": 88.88, "beta": 83.09, "gamma": 75.42}, "sites": [["Li", "2i", 0.045, 0.5607, 0.2257], ["Np", "1a", 0, 0, 0], ["Np", "1h", 0.5, 0.5, 0.5], ["V", "2i", 0.4097, 0.9849, 0.2568], ["O", "2i", 0.1747, 0.1788, 0.1635], ["O", "2i", 0.1856, 0.5073, 0.6023], ["O", "2i", 0.2341, 0.7018, 0.0307], ["O", "2i", 0.2895, 0.735, 0.33], ["O", "2i", 0.2763, 0.1343, 0.8374], ["O", "2i", 0.4595, 0.1667, 0.3818]], "relaxed_in": "r²SCAN", "starting_structure": "a guess, made by putting other elements into another crystal's structure, and relaxing or resizing it with learned potentials"}, "values": {"refractive_index_at_long_wavelengths": 1.92, "electronic_permittivity": 3.67, "refractive_index_at_589_nm": 1.96, "refractive_index_at_589_nm_by_polarisation": {"at 16° from b": 1.93, "at 26° from a": 1.95, "at 24° from c": 1.99}, "birefringence_at_long_wavelengths": 0.056, "birefringence_at_589_nm": 0.059, "abbe_number": 31, "onset_of_direct_absorption_at_1_per_μm_eV": 4.9, "onset_above_band_gap_eV": 1.28, "onset_of_direct_absorption_at_10_per_μm_eV": 5.06, "direct_absorption_at_589_nm_per_μm": 0, "efficiency_of_an_ideal_solar_cell_0.5_μm_thick_by_direct_absorption_percent": 0.1}, "ground_state": {"method": "r²SCAN", "program": "dft", "energy_above_hull_meV_per_atom": 0, "magnetic_order": "ferromagnetic", "kind_of_order_is_decided_in_this_method": false}, "notes_on_the_results": {"notes": ["Every transition is moved up by 2.38 eV, which makes the least direct gap 3.63 eV, as in HSE06. That is also its band gap, to within 0.02 eV.", "The transition across r²SCAN's least direct gap, at Γ, is forbidden or nearly so: its Kane energy 2|p|²/m is under 0.01 eV. The first transition at that point whose mean Kane energy is 1 eV or more lies 2.69 eV higher.", "Direct absorption that is under 1 per μm, but can still matter in a thick piece, begins at the least direct gap of 3.63 eV.", "The polarisations' onsets lie close together: their spread, from where one reaches 1 per μm to where all do, is 0.03 eV.", "Up to 11 eV, the mean ε₂, smoothed by 0.1 eV, has peaks of 3.5 at 6.9 eV, 5.0 at 9.3 eV and 4.0 at 10.6 eV.", "The shift exceeds the gap that it corrects, so the strength of the absorption near the edge is uncertain. Where that absorption is strong, the index is uncertain too, even at long wavelengths. In a magnet one shift for all transitions is crude, and those within an ion's own shell, which colour many such crystals, are missing. With Np, spin–orbit coupling could lower the edge by anything from almost nothing to about 1.2 eV, and no value from this spectrum is corrected for that. If p, d or f levels of Np form a band edge, spin–orbit coupling mixes them, which can brighten a weak or forbidden transition, though not one that parity forbids. r²SCAN misplaces the f levels of Np, so the transitions from or to them are unreliable.", "The remaining notes are on the crystal's structure and ground state.", "The magnetic order is undecided, since the lowest states are too close to rank with confidence.", "The gap depends on the order: in r²SCAN and on the same k-points, another state, with opposed spins and no net moment, has a gap that is 0.08 eV wider."]}, "run_times": {"this_property": ["HSE06 single point with band energies, 2 runs (18 atoms, 32 k-points, bands at 6 k-points, spin-polarised): 5.7 to 7.2 min each on 16 vCPUs.", "PBEsol+U single point, with its SCF unconverged (18 atoms, 12 k-points, spin-polarised): 61 s on 4 vCPUs (Intel Xeon).", "PBEsol+U single point, 2 runs (18 atoms, 12 k-points, spin-polarised): 19 to 38 s each on 4 vCPUs (Intel Xeon).", "PBEsol+U search for the lowest filling of the orbitals (18 atoms, 12 k-points, spin-polarised, light settings): 2.2 min on 4 vCPUs (Intel Xeon).", "r²SCAN single point with independent-particle optics, 2 runs (18 atoms, 160 k-points, spin-polarised): 2.0 min (1 k-point for the optics, 58 empty bands) and 10 min (90 empty bands, k·p interpolation between the k-points) on 16 vCPUs (Intel Xeon).", "Together these used 7.0 vCPU-hours."]}}